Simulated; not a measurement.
{"formula": "Hf3Zr3FeAl2", "space_group": "P-62m", "property": "magnetocrystalline anisotropy and orbital moments", "method": {"name": "r²SCAN with spin–orbit coupling, in the projected form, by second variation, summed by tetrahedra", "program": "dft", "known_error": "On 20 ferromagnetic metals in our tests, given their measured structures and orders, it had the measured easy direction for 16 and the anisotropy constant within a factor of two for 10, but another order can reverse its sign. r²SCAN has no unique form for spins that can tilt. On 60 random magnets with small cells, in the DFT code but with smearing, older PAW data and coarser k-meshes, the spin–orbit part in its multicollinear form, which we trust less, differed from the projected form's by a median of 21%, and had the other sign for 6. In the projected form, second variation came within 10% of self-consistent runs for 56 of the 58 of those that had both."}, "notes": ["With so heavy an element, second variation can be a third off a self-consistent result.", "The anisotropy is for 0 K, and includes the dipolar energy. We haven't tested the orbital moments against measurements.", "The remaining notes are on the crystal's structure and ground state.", "r²SCAN puts the magnetic metals Cr, Fe and Co too low in energy beside many of their compounds, so one that has been made can seem unstable, most of all where that element is among its competing phases.", "r²SCAN can give a metal moments that are too large, or that the real one lacks, and can choose the wrong order."], "structure": {"cell": {"a": 7.874, "c": 3.342}, "sites": [["Hf", "3f", 0.2492, 0, 0], ["Zr", "3g", 0.6037, 0, 0.5], ["Fe", "1b", 0, 0, 0.5], ["Al", "2c", "1/3", "2/3", 0]], "relaxed_in": "r²SCAN", "starting_structure": "a calculated one from the Open Quantum Materials Database"}, "values": {"anisotropy_constant_MJ_per_m3": 0.79, "anisotropy_energy_meV_per_magnetic_atom": 0.89, "easy_axis": "c", "hard_axis": "a", "direction_is_clear_of_the_k_point_error": true, "orbital_moments_μB": {"spins along c": {"Hf": -0.006, "Zr": -0.004, "Fe": 0.032}, "spins along [120]": {"Hf": -0.009, "Zr": 0.001, "Fe": 0.024}}}, "ground_state": {"method": "r²SCAN", "program": "dft", "energy_above_hull_meV_per_atom": 36, "magnetic_order": "antiferromagnetic"}, "notes_on_the_results": {"notes": ["In the calculated order, spins are parallel out to 6.68 Å, and opposed in 2/3 of the Fe–Fe pairs at 7.87 Å and in 2/3 at 8.55 Å. The real crystal's pattern can be another.", "Spin–orbit coupling is added to the collinear state by second variation. In r²SCAN the spin moments within atomic spheres are Hf ±0.08; Zr ±0.05 and 0.00; Fe ±1.38 μB.", "The easiest direction is c. Spins along [120] cost 0.89 meV per magnetic atom more, and along a, the hardest, 2.79. The barrier between the first two is K = 0.79 MJ/m³, to within about 0.07 from the k-points and how they are summed. The order has less symmetry than the crystal, and this is for the domain whose spins are reversed by the shortest step along [110] and kept by that along a.", "In meV per magnetic atom, the energy along [120] less that along c is made of +0.82 from spin–orbit coupling in second variation with smearing, +0.06 from removing the smearing and +0.01 from the dipolar fields between the atoms (without a sample's shape). Half the change in each element's spin–orbit energy is Hf +0.57, Zr +0.05, Fe +0.07, Al +0.00. That splits what two elements cause together equally between them, and would add up to the first part if second order were exact.", "Orbital moments are means over a site's atoms, projected on orthogonalised (Löwdin) atomic orbitals, in second variation, and positive where parallel to the atom's spin.", "The dipolar part is summed over the spin density of the run without spin–orbit coupling. It leaves out each atom's field on itself, taking an atom to be all the points that lie nearest to it. With touching spheres as the atoms, it would be +0.00 meV per magnetic atom, in place of +0.01.", "In its projected form, r²SCAN sees the spin density only along the direction that is being tested, so a tilt of the spins away from that direction has no exchange field.", "The finest k-mesh has 960 points. The directions' energies are summed on it by tetrahedra, which have no smearing but converge more slowly with the k-mesh. The density, the spin and orbital moments and the elements' shares have a Gaussian smearing of 0.1 eV. The PAW data and the cutoff, of 561 eV, are the defaults of the DFT code."]}, "run_times": {"this_property": ["r²SCAN single point (18 atoms, 120 k-points, spin-polarised): 56 s on 8 vCPUs (Intel Xeon).", "NumPy and SciPy, dipolar sum over the spin density: 6 s on 8 vCPUs (Intel Xeon).", "r²SCAN single point with force-theorem magnetic anisotropy, continued from the converged state (18 atoms, 120 k-points, 960-point k-mesh for the non-self-consistent bands, spin-polarised): 12 min on 8 vCPUs (Intel Xeon).", "Together these used 1.8 vCPU-hours."]}}